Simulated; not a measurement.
{"formula": "Sc4Se5S", "space_group": "C2/m", "property": "quasiparticle band gap", "method": {"name": "G₀W₀ from HSE06, without phonons or spin–orbit coupling", "program": "dft", "known_error": "In our tests on six crystals whose gaps in r²SCAN are too narrow to start from, G₀W₀ from HSE06 without spin–orbit coupling was 0.1 to 0.5 eV wider than the measured gap."}, "notes": ["The DFT code gives the quasiparticle levels, and our own scripts extrapolate them in plane waves and k-points and interpolate them onto a denser mesh of k-points.", "Coordinates of k are in the reciprocal axes of the conventional cell."], "caution": "The crystal's structure or ground state is in some doubt; see the notes after the results.", "values": {"band_gap_eV": 1.06, "gap_type": "indirect", "valence_top_at": "zone-boundary point k = (1, 0, −0.5)", "conduction_bottom_at": "zone-boundary point k = (1, 0, 0)", "least_direct_gap_eV": 1.26, "least_direct_gap_at": "Γ", "numerical_error_eV": 0.06, "quasiparticle_weight_at_valence_top": 0.78, "quasiparticle_weight_at_conduction_bottom": 0.77, "gap_between_the_same_states_in_HSE06_eV": 0.41, "gap_between_the_same_states_with_bare_exchange_eV": 7.1}, "structure": {"cell": {"a": 16.613, "b": 3.817, "c": 7.738, "beta": 104.06}, "sites": [["Sc", "4i", 0.1722, 0, 0.601], ["Sc", "4i", 0.4968, 0, 0.2436], ["Se", "2a", 0, 0, 0], ["Se", "4i", 0.3368, 0, 0.6539], ["Se", "4i", 0.3376, 0, 0.171], ["S", "2c", 0, 0, 0.5]], "relaxed_in": "r²SCAN", "starting_structure": "a calculated one from the Alexandria database"}, "ground_state": {"method": "r²SCAN", "program": "dft", "energy_above_hull_meV_per_atom": 91, "band_gap_eV": 0.0, "magnetic_order": "none"}, "notes_on_the_results": {"notes": ["On 60 k-points, with the screening and the empty bands cut off at 100 eV, G₀W₀'s gap is an unconverged 0.91 eV. Extrapolating the mesh, from 30 and 60 points, changes that by −0.01 eV. Extrapolating the basis, by runs with harder PAW files and cutoffs of up to 260 eV on a coarser mesh, and by a remainder that is fitted to higher cutoffs in small cells, changes it by +0.15 eV. An edge lies between the mesh's points, where the correction is interpolated. The numerical error is about ±0.06 eV, mostly from the basis.", "The remaining notes are on the crystal's structure and ground state.", "The ground state's bands, in r²SCAN, touch or overlap only slightly, and that functional can close a real gap."]}, "run_times": {"this_property": ["G₀W₀@HSE06 quasiparticle energies with their ground state, 4 runs (10 atoms): from 20 s (4 k-points, 646 bands, 105 eV screening cutoff) to 57 s (4 k-points, 2,330 bands, 260 eV screening cutoff) on 16 vCPUs (AMD EPYC), summing to 2.5 min.", "G₀W₀@HSE06 quasiparticle energies with their ground state (10 atoms, 60 k-points, 605 bands, 100 eV screening cutoff): 41 s on 60 vCPUs (Intel Xeon).", "G₀W₀@HSE06 quasiparticle energies with their ground state (10 atoms, 4 k-points, 605 bands, 100 eV screening cutoff): 25 s on 4 vCPUs (AMD EPYC).", "r²SCAN single point with band energies (10 atoms, 200 k-points, bands at 23 k-points): 8 s on 16 vCPUs (AMD EPYC).", "Together these used 85 vCPU-minutes."]}}